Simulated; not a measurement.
{"formula": "Ag2Al2Se3S", "space_group": "C2", "property": "doping limits", "method": {"name": "r²SCAN supercells of the charged native defects, at one k-point, corrected for their size, and set against HSE06's band edges", "program": "VASP 6.6.1, with our DFT code for the band edges and the permittivity, and pydefect 0.10.1 for the correction", "known_error": "Where two crystals' limits differed by 0.75 eV or more, the one with the lower value had reached the higher measured carrier density in 26 of 26 p-type pairs, mostly against three oxides, and 36 of 47 n-type ones, and in wide gaps the limits can be too hopeful by 0.7 eV or more."}, "notes": ["The limits are from vacancies of Ag, Al, Se and S; interstitial Ag, Al, Se and S; the antisites S on Ag, S on Al, Se on Ag, Se on Al, Ag on S, Ag on Se, Al on S, Al on Se, Al on Ag and Ag on Al. Net charges are in brackets, with any spin. With its electrons paired, each is taken at its usual charges, or, if it has none, at growing charges of both signs, up to one that is too great for it, and beyond 4 only as far as its ions' full charges lead. Unpaired electrons are tried where one of those states has a level for them. A listed state needn't be the defect's stable one anywhere in the gap, and at a high charge may include carriers that the host traps beside it. The supercell has 48 atoms, and its images lie 10.9 Å apart. There, at one mean-value k-point, away from Γ, VASP relaxed 113 defect structures with PBEsol, and then, with r²SCAN, each defect's best at each charge that it held. A relaxation stops, often at its first step in the second functional, once it is predicted to gain under 4 meV more in the first or 8 meV in the second, and that gain is counted. One that runs out of steps may have up to 50 meV left. The size correction (after Kumagai and Oba) uses a static permittivity of 8.0 to 8.5 by axis.", "A limit is the Fermi level at which the first of these native defects costs nothing, and says nothing of whether a dopant dissolves or is shallow.", "The remaining notes are on the crystal's structure and ground state.", "r²SCAN puts Cu's and Ag's filled d levels too high, so such a compound's gap is typically 0.6 to 1.1 eV too narrow, and can close."], "structure": {"cell": {"a": 12.223, "b": 5.982, "c": 5.883, "beta": 118.28}, "sites": [["Ag", "4c", 0.1158, 0, 0.8415], ["Al", "4c", 0.1233, 0.489, 0.3775], ["Se", "2a", 0, 0.7069, 0], ["Se", "4c", 0.2539, 0.7348, 0.7204], ["S", "2b", 0, 0.296, 0.5]], "relaxed_in": "r²SCAN", "starting_structure": "a calculated one from the Open Quantum Materials Database"}, "values": {"host_band_gap_eV": 2.5, "p_type_limit_above_valence_band_eV": -0.06, "n_type_limit_below_conduction_band_eV": 0.87, "growth_for_these_limits": "the best for each doping"}, "ground_state": {"method": "r²SCAN", "program": "our DFT code", "energy_above_hull_meV_per_atom": 3, "magnetic_order": "none"}, "notes_on_the_results": {"notes": ["Aligned by the mean electrostatic potential, HSE06's valence-band top lies 0.45 eV below r²SCAN's, and its conduction-band bottom 0.11 eV above r²SCAN's, whose gap is 1.94 eV with the supercell's settings. The chemical potentials are bounded by the crystal's competing phases, calculated in our DFT code with r²SCAN at 0 K. Any lower form of its own formula is ignored. These energies put the crystal 3 meV per atom above its competing phases of other formulas, which is within the functional's error, so it is taken as level with them, which narrows the chemical potentials' range or fixes them.", "p-type limit: −0.06 eV, counted from the valence-band top into the gap, and so inside the band. Only with the Fermi level there would Al on Ag (2+) cost nothing. In a gap this wide, the error in that edge leaves it open whether p-type doping is hindered. This is with chemical potentials, counted from the elements at 0 K, of −0.19 eV for Ag, −2.70 eV for Al, −0.04 eV for Se and −0.38 eV for S, in equilibrium with solid AgAlS₂ from the Materials Project, solid AgAlSe₂ from the Materials Project, solid AgSe₂ (structure by analogy) and solid Ag₉AlSe₆ from the Materials Project. The limit depends on how stable solid AgSe₂ really is, for which only a predicted structure was used.", "In that growth, with the Fermi level at the valence-band top, the formation energies, in the order in which the donors would pin it, are 0.12 eV for Al on Ag (2+), 0.14 eV for interstitial Ag (+), 1.47 eV for interstitial Al (3+), 1.13 eV for the S vacancy (2+), 1.25 eV for the Se vacancy (2+), 1.93 eV for Ag on S (3+), 1.94 eV for Ag on Se (3+), 1.39 eV for Se on Ag (2+, spin 1/2), 5.19 eV for Al on Se (5+), 5.41 eV for Al on S (5+), 1.12 eV for Se on Ag (+), 1.16 eV for Se on Al (+), 4.69 eV for Al on S (4+, spin 1/2), 4.86 eV for Al on Se (4+, spin 1/2), 2.60 eV for S on Al (2+, spin 1/2), 2.63 eV for interstitial Al (2+, spin 1/2), 2.76 eV for Ag on S (2+, spin 1/2), 4.20 eV for Al on S (3+), 4.43 eV for Al on Se (3+), 3.27 eV for Ag on Se (2+, spin 1/2), 1.85 eV for S on Ag (+), 1.98 eV for Al on Ag (+, spin 1/2), 2.10 eV for Ag on S (+), 2.19 eV for S on Al (+), 2.19 eV for Ag on Se (+), 4.99 eV for Al on S (2+, spin 1/2), 5.06 eV for Al on Se (2+, spin 1/2), 2.99 eV for the Se vacancy (+, spin 1/2), 2.99 eV for the S vacancy (+, spin 1/2), 5.43 eV for Al on Se (+) and 5.50 eV for Al on S (+). Where a defect costs more at a greater charge, by these energies it never takes that charge with the Fermi level in the gap. Al on Ag (2+) has 1 S at 2.34 Å and 3 Se at 2.44 Å, where Ag had 1 S at 2.55 Å and 3 Se at 2.65 to 2.69 Å.", "n-type limit: 0.87 eV, counted from the conduction-band bottom into the gap. With the Fermi level there, the Ag vacancy (−) costs nothing. This is with chemical potentials, counted from the elements at 0 K, of 0.00 eV for Ag, −2.11 eV for Al, −0.42 eV for Se and −0.77 eV for S, in equilibrium with elemental Ag, solid AgAlS₂ from the Materials Project, solid AgAlSe₂ from the Materials Project and solid Ag₉AlSe₆ from the Materials Project.", "In that growth, with the Fermi level at the conduction-band bottom, the formation energies, in the order in which the acceptors would pin it, are −0.87 eV for the Ag vacancy (−), −0.83 eV for Ag on Al (2−), −0.48 eV for the Al vacancy (3−), 0.23 eV for the Al vacancy (2−, spin 1/2), 0.20 eV for Ag on Al (−, spin 1/2), 1.22 eV for interstitial S (2−), 1.45 eV for interstitial Se (2−), 2.06 eV for the Se vacancy (2−), 2.66 eV for the S vacancy (2−), 4.45 eV for Ag on Se (3−), 4.68 eV for Ag on S (3−), 1.64 eV for interstitial S (−, spin 1/2), 3.66 eV for Ag on Se (2−, spin 1/2), 3.79 eV for Ag on S (2−, spin 1/2), 1.94 eV for the S vacancy (−, spin 1/2), 5.96 eV for Al on Se (3−), 2.05 eV for the Se vacancy (−, spin 1/2), 2.26 eV for interstitial Se (−, spin 1/2), 7.09 eV for Al on S (3−), 2.53 eV for Ag on Se (−), 5.20 eV for Al on Se (2−, spin 1/2), 2.74 eV for Ag on S (−), 5.65 eV for Al on S (2−, spin 1/2), 5.09 eV for Al on S (−) and 5.14 eV for Al on Se (−). Where a defect costs more at a greater charge, by these energies it never takes that charge with the Fermi level in the gap. Around the Ag vacancy (−), its nearest S (at first 2.55 Å away) moves about 0.1 Å inwards, and its 3 nearest Se (at first 2.65 to 2.69 Å away) move about 0.15 Å inwards.", "HSE06 often falls short in a gap this wide. DD-RSH-CAM, a hybrid whose exact exchange follows the crystal's screening in r²SCAN, puts the band edges 3.1 eV apart, by our DFT code and without spin–orbit coupling. With its edges in place of HSE06's, the same defects would give a p-type limit of 0.31 eV and an n-type limit of 1.13 eV. In our tests on four oxides and nitrides, published n-type limits lay within about 0.2 eV of DD-RSH-CAM's, and three p-type ones between the two hybrids'.", "The Se vacancy (3+), S on Ag (3+), S on Ag (2+), S on Al (3+), Se on Ag (3+), Se on Al (3+) and Se on Al (2+) are left out, since each doesn't hold that charge here, and takes electrons from the valence band or from distant atoms. Whether a defect holds a charge was tested only in PBEsol or r²SCAN, so a state that is left out might be held with the Fermi level between r²SCAN's band edge and HSE06's. The p-type limit lies beyond r²SCAN's own band edge, so such a state could pin the Fermi level sooner. A hole or an electron in a wide orbital that is made of a band's own states is taken to move with that band's edge from r²SCAN to HSE06. The formation energies above include that change, which is 0.45 eV for S on Al (2+, spin 1/2), 0.45 eV for Se on Ag (2+, spin 1/2), 0.45 eV for Ag on S (2+, spin 1/2), 0.11 eV for Ag on S (2−, spin 1/2) and 0.22 eV for Al on S (3−)."]}, "run_times": {"this_property": ["Our DFT code, r²SCAN single point (8 atoms, 60 k-points): 11 s on 4 vCPUs (AMD EPYC).", "Our DFT code, HSE06 single point with band energies (8 atoms, 60 k-points, bands at 3 k-points): 76 s on 16 vCPUs (AMD EPYC).", "Our DFT code, r²SCAN single point with band energies (8 atoms, 5×5×5 k-mesh, bands at 4 k-points): 15 s on 4 vCPUs (AMD EPYC).", "Our DFT code, r²SCAN DFPT Γ-point phonons, permittivity and Born charges with their ground state (8 atoms, 75 k-points, further k-points of its own for the field's response): 47 s on 16 vCPUs (AMD EPYC).", "pydefect, finite-size charge corrections, 170 runs: 2 to 4 s each on 4 vCPUs, summing to 7.5 min.", "Our DFT code, r²SCAN DFPT permittivity and Born charges with their ground state (8 atoms, 75 k-points, further k-points of its own for the field's response): 77 s on 4 vCPUs (Intel Xeon 6975P-C).", "Our DFT code, RPA@r²SCAN dielectric matrix at one q-point with its ground state (8 atoms, 4 k-points, 790 empty bands, 150 eV screening cutoff): 17 s on 16 vCPUs (AMD EPYC).", "Our DFT code, DD-RSH-CAM single point (8 atoms, 60 k-points): 64 s on 16 vCPUs (AMD EPYC).", "Our DFT code, DD-RSH-CAM's screened stand-in single point with band energies (8 atoms, 60 k-points, bands at 3 k-points): 92 s on 16 vCPUs (AMD EPYC).", "Its runs, timed or not, include those on the perfect crystal, and any on an element, but not those behind its hull of competing phases."]}}